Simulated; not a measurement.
{"material": "KTaO₃/LaAl₀.₇₅Lu₀.₂₅O₃ on SrTiO₃(001)", "family": "junctions of perovskite oxides", "design": {"substrate": "SrTiO3", "face": "001", "first": "KTaO3", "second": "LaAl0.75Lu0.25O3"}, "junction": "KTaO₃/LaAl₀.₇₅Lu₀.₂₅O₃ on SrTiO₃(001)", "structure": "perovskite", "substrate": "SrTiO₃", "face": "(001)", "method": {"program": "dft", "version": "0.2.0 for most permittivities and relaxations of superlattices", "settings": "PAW at 520 eV. Each layer is relaxed in r²SCAN as a strained bulk crystal. Its band edges are those of a dielectric-dependent hybrid, which is PBE0 with its share of exact exchange set once to the inverse of the layer's electronic permittivity in r²SCAN. r²SCAN adds the shifts from a finer k-mesh and from spin–orbit coupling. The potentials at the atoms of an r²SCAN superlattice line up the two layers, whose middles are held while the interfaces relax, and the barriers are the mean of its two interfaces'."}, "check_against_measurements": {"summary": "The barrier for holes was compared with five measured junctions (Schafranek et al., 2011; Treske et al., 2015; Baniecki et al., 2017; Kim et al., 2019; Hoffmann et al., 2026), which are too few for a verdict. Two of the five are photoemission values that their authors think 0.3 and 0.4 eV too small, and two more junctions were left out since laboratories disagree. Its mean error was 0.58 eV in a value, more than the measured values' mean size of 0.34 eV, and 0.43 eV in a change between two junctions, which beats predicting no change (0.73 eV) only through one of the five. Two barriers calculated as 1.1 eV were measured as 0.16 and 0.30 eV, and one calculated as −0.54 eV as 0.15 eV. HSE06, which hadn't been chosen beforehand, did better on the same five, with 0.37 eV in a value and 0.16 eV in a change. The barrier for electrons did worse than predicting no change, with a mean error of 1.2 eV on six junctions, whose values were derived from valence offsets and gaps, or from tunnelling fits that their authors call underestimates (Kim et al., 2017 and 2019; Cho et al., 2021). Alloys and the gaps are unchecked.", "properties": {"barrier for holes": {"bar": "missed, with too few cases, an error in a change of 0.43 eV, against a bar of 0.35 and 0.73 for predicting no change, and an error in a value of 0.58 eV, against a bar of 0.17", "least_change_taken_as_resolved": "0.75 eV"}}, "failed": {"barrier for electrons": "an error in a change of 0.83 eV, against a bar of 0.13 and 0.27 for predicting no change"}}, "warnings": "An alloy is one small ordered cell, the interfaces are undoped, and the atoms don't vibrate. Whether a layer could be grown, or would relax its strain, separate or take another structure, is untested. Each bulk layer keeps a centre of inversion, so a ferroelectric is calculated unpolarised. The superlattice's free planes can polarise. In five junctions with a titanate, barring their moves in the plane changed the r²SCAN line-up by up to 0.05 eV. Relaxed in the DFT code's r²SCAN, eleven alloys' lattice constants lay from 0.1% below to 0.8% above the interpolated ones, so an alloy's strains can be out by that much. Two B cations in equal amounts are in rock-salt order, whose gap may be far from a random alloy's. The layers share an AO plane at one interface and a BO₂ plane at the other, and the barriers are the mean of the two. Those planes leave no charge even where the cations' valences differ, so any electron gas is left out.", "definitions": "The barrier for electrons is the second layer's conduction edge less the first's, and that for holes is the first's valence edge less the second's. Of the four methods, the last is the result, and the only one that the check against measurements speaks of. The substrate only sets the lattice in the plane. Strain is positive under tension, against a lattice that in an alloy is interpolated linearly between calculated ones.", "barriers_from_the_first_layer_into_the_second_eV": {"r²SCAN": {"electrons": 2.359, "holes": -0.569}, "HSE06": {"electrons": 2.428, "holes": -0.348}, "dielectric-dependent hybrid": {"electrons": 2.484, "holes": -0.238}, "that hybrid with spin–orbit coupling": {"electrons": 2.632, "holes": -0.442}}, "calculated_alignment": "staggered (type II)", "layers": [{"material": "KTaO₃", "is_an_ordered_model_of_an_alloy": false, "strains_along_the_cell_vectors_in_the_plane_percent": [-2.11, -2.11], "principal_strains_in_the_plane_percent": [-2.11, -2.11], "strain_along_the_growth_percent": 0.8, "mean_bonds_A": {"Ta–O": 1.972}, "mean_B_O_B_angles_degrees": {"in the plane": 179.8, "across the plane": 180.0}, "electronic_permittivity_r2scan": 4.86, "share_of_exact_exchange": 0.206, "orbitals_of_the_edges_r2scan": {"valence": {"O 2p": 0.999}, "conduction": {"Ta 5d": 1.0}}, "gap_eV": {"r²SCAN": 2.68, "HSE06": 3.64, "dielectric-dependent hybrid": 3.999, "that hybrid with spin–orbit coupling": 3.854}, "structure_before_relaxing_A": {"symbols": ["O", "O", "O", "O", "O", "O", "O", "O", "O", "O", "O", "O", "Ta", "Ta", "Ta", "Ta", "K", "K", "K", "K"], "cell": [[5.524, 0.0, 0.0], [0.0, 5.524, 0.0], [0.0, 0.0, 8.082705]], "positions": [[1.2429, 1.5191, -0.202078], [4.0049, 1.2429, 0.202078], [1.5191, 4.2811, -0.202078], [4.2811, 4.0049, 0.202078], [0.276186, 0.0, 2.020676], [2.485814, 2.762, 2.020676], [1.2429, 1.5191, 4.24343], [4.0049, 1.2429, 3.839274], [1.5191, 4.2811, 4.24343], [4.2811, 4.0049, 3.839274], [-0.276186, 0.0, 6.062029], [3.038186, 2.762, 6.062029], [0.0, 0.0, 0.0], [2.762, 2.762, 0.0], [0.0, 0.0, 4.041352], [2.762, 2.762, 4.041352], [2.762, 0.0, 2.020676], [0.0, 2.762, 2.020676], [2.762, 0.0, 6.062029], [0.0, 2.762, 6.062029]]}, "structure_after_relaxing_A": {"symbols": ["O", "O", "O", "O", "O", "O", "O", "O", "O", "O", "O", "O", "Ta", "Ta", "Ta", "Ta", "K", "K", "K", "K"], "cell": [[5.524, 0.0, 0.0], [0.0, 5.524, 0.0], [0.0, 0.0, 8.043456]], "positions": [[1.378832, 1.383162, 8.042561], [4.140832, 1.378838, 0.000896], [1.383168, 4.145162, 8.042561], [4.145168, 4.140838, 0.000896], [0.00083, 0.000186, 2.010864], [2.76117, 2.762186, 2.010864], [1.378832, 1.383162, 4.022624], [4.140832, 1.378838, 4.020832], [1.383168, 4.145162, 4.022624], [4.145168, 4.140838, 4.020832], [5.52317, -0.000186, 6.032592], [2.76283, 2.761814, 6.032592], [0.0, 0.0, -0.0], [2.762, 2.762, -0.0], [0.0, 0.0, 4.021728], [2.762, 2.762, 4.021728], [2.761977, -3e-06, 2.010864], [2.3e-05, 2.761997, 2.010864], [2.762023, 3e-06, 6.032592], [-2.3e-05, 2.762003, 6.032592]]}}, {"material": "LaAl₀.₇₅Lu₀.₂₅O₃", "is_an_ordered_model_of_an_alloy": true, "strains_along_the_cell_vectors_in_the_plane_percent": [0.42, 0.42], "principal_strains_in_the_plane_percent": [0.42, 0.42], "strain_along_the_growth_percent": 0.38, "mean_bonds_A": {"Al–O": 1.933, "Lu–O": 2.14}, "warning": "The spin–orbit shift of a valence edge with Lu 4f in it is r²SCAN's, and is too large. In LaLuO₃ the DFT code gives 0.21 eV in r²SCAN, and 0.04 eV in the hybrid itself.", "mean_B_O_B_angles_degrees": {"in the plane": 159.6, "across the plane": 161.3}, "electronic_permittivity_r2scan": 4.42, "share_of_exact_exchange": 0.226, "orbitals_of_the_edges_r2scan": {"valence": {"O 2p": 0.766, "Lu 4f": 0.214, "La 5p": 0.006, "La 5d": 0.005, "La 4f": 0.005}, "conduction": {"O 2s": 0.035, "O 2p": 0.051, "Lu 5d": 0.006, "La 5d": 0.599, "La 4f": 0.308}}, "gap_eV": {"r²SCAN": 4.47, "HSE06": 5.721, "dielectric-dependent hybrid": 6.245, "that hybrid with spin–orbit coupling": 6.045}, "structure_before_relaxing_A": {"symbols": ["O", "O", "O", "O", "O", "O", "O", "O", "O", "O", "O", "O", "Al", "Al", "Al", "Lu", "La", "La", "La", "La"], "cell": [[5.524, 0.0, 0.0], [0.0, 5.524, 0.0], [0.0, 0.0, 7.75955]], "positions": [[1.2429, 1.5191, -0.194003], [4.0049, 1.2429, 0.194003], [1.5191, 4.2811, -0.194003], [4.2811, 4.0049, 0.194003], [0.276179, 0.0, 1.939888], [2.485821, 2.762, 1.939888], [1.2429, 1.5191, 4.073779], [4.0049, 1.2429, 3.685772], [1.5191, 4.2811, 4.073779], [4.2811, 4.0049, 3.685772], [-0.276179, 0.0, 5.819663], [3.038179, 2.762, 5.819663], [0.0, 0.0, 0.0], [2.762, 2.762, 0.0], [0.0, 0.0, 3.879775], [2.762, 2.762, 3.879775], [2.762, 0.0, 1.939888], [0.0, 2.762, 1.939888], [2.762, 0.0, 5.819663], [0.0, 2.762, 5.819663]]}, "structure_after_relaxing_A": {"symbols": ["O", "O", "O", "O", "O", "O", "O", "O", "O", "O", "O", "O", "Al", "Al", "Al", "Lu", "La", "La", "La", "La"], "cell": [[5.524, 0.0, 0.0], [0.0, 5.524, 0.0], [0.004314, 0.064222, 7.808381]], "positions": [[1.409347, 1.407086, 7.563075], [4.180706, 1.403331, 0.199672], [1.347608, 4.184891, 7.608709], [4.118967, 4.181136, 0.245307], [0.325865, 0.0808, 1.900602], [2.453099, 2.75412, 1.798227], [0.984076, 1.617475, 4.13198], [3.952889, 1.02208, 3.680726], [1.575425, 4.566142, 4.127655], [4.544238, 3.970747, 3.676401], [5.202449, -0.016578, 5.907779], [3.075215, 2.834102, 6.010154], [0.0, -0.0, 0.0], [2.762, 2.762, 0.0], [0.002157, 0.032111, 3.904191], [2.764157, 2.794111, 3.904191], [2.760512, -0.021062, 1.867228], [0.000556, 2.702203, 1.872218], [2.767802, 0.085284, 5.941153], [0.003757, 2.886019, 5.936163]]}}], "superlattice": {"thicknesses_A": {"KTaO₃": 22.1, "LaAl₀.₇₅Lu₀.₂₅O₃": 25.4}, "atoms_held": [1, 3, 6, 8, 11, 14, 17, 20, 23, 26, 29, 31, 34, 36, 39, 42, 45, 48, 51, 53, 56, 59, 63, 66, 70, 73, 76, 79, 82, 85, 89, 92, 95, 98, 102, 105, 108, 111, 115, 118], "structure_before_relaxing_A": {"symbols": ["O", "O", "O", "O", "O", "O", "O", "O", "O", "O", "O", "O", "O", "O", "O", "O", "O", "O", "O", "O", "O", "O", "O", "O", "O", "O", "O", "O", "O", "O", "O", "O", "O", "Ta", "Ta", "Ta", "Ta", "Ta", "Ta", "Ta", "Ta", "Ta", "Ta", "Ta", "K", "K", "K", "K", "K", "K", "K", "K", "K", "K", "K", "O", "O", "O", "O", "O", "O", "O", "O", "O", "O", "O", "O", "O", "O", "O", "O", "O", "O", "O", "O", "O", "O", "O", "O", "O", "O", "O", "O", "O", "O", "O", "O", "O", "O", "O", "O", "O", "O", "O", "Al", "Al", "Al", "Al", "Al", "Al", "Al", "Al", "Al", "Al", "Lu", "Lu", "Lu", "La", "La", "La", "La", "La", "La", "La", "La", "La", "La", "La", "La", "La"], "cell": [[5.524, 0.0, 0.0], [0.0, 5.524, 0.0], [0.01402, 0.208722, 47.496742]], "positions": [[1.392852, 1.591883, 47.495847], [1.378832, 1.383162, 8.042561], [1.378832, 1.383162, 16.086017], [4.140832, 1.378838, 8.044352], [4.140832, 1.378838, 16.087808], [1.397188, 4.353883, 47.495847], [1.383168, 4.145162, 8.042561], [1.383168, 4.145162, 16.086017], [4.145168, 4.140838, 8.044352], [4.145168, 4.140838, 16.087808], [0.00083, 5.524186, 2.010864], [5.52483, 5.524186, 10.05432], [5.52483, 5.524186, 18.097776], [2.76117, 2.762186, 2.010864], [2.76117, 2.762186, 10.05432], [2.76117, 2.762186, 18.097776], [1.378832, 1.383162, 4.022624], [1.378832, 1.383162, 12.06608], [1.378832, 1.383162, 20.109536], [4.140832, 1.378838, 4.020832], [4.140832, 1.378838, 12.064288], [4.140832, 1.378838, 20.107744], [1.383168, 4.145162, 4.022624], [1.383168, 4.145162, 12.06608], [1.383168, 4.145162, 20.109536], [4.145168, 4.140838, 4.020832], [4.145168, 4.140838, 12.064288], [4.145168, 4.140838, 20.107744], [5.52317, 5.523814, 6.032592], [5.52317, 5.523814, 14.076048], [2.76283, 2.761814, 6.032592], [2.76283, 2.761814, 14.076048], [2.76283, 2.761814, 22.119504], [0.0, 0.0, -0.0], [5.524, 5.524, 8.043456], [5.524, 5.524, 16.086912], [2.762, 2.762, 8.043456], [2.762, 2.762, 16.086912], [5.524, 5.524, 4.021728], [5.524, 5.524, 12.065184], [5.524, 5.524, 20.10864], [2.762, 2.762, 4.021728], [2.762, 2.762, 12.065184], [2.762, 2.762, 20.10864], [2.761977, 5.523997, 2.010864], [2.761977, 5.523997, 10.05432], [2.761977, 5.523997, 18.097776], [5.524023, 2.761997, 2.010864], [5.524023, 2.761997, 10.05432], [5.524023, 2.761997, 18.097776], [2.762023, 5.524003, 6.032592], [2.762023, 5.524003, 14.076048], [5.523977, 2.762003, 6.032592], [5.523977, 2.762003, 14.076048], [5.523977, 2.762003, 22.119504], [1.406112, 1.358919, 23.826293], [1.410426, 1.423142, 31.634674], [1.41474, 1.487364, 39.443055], [4.181785, 1.419386, 24.271271], [4.186099, 1.483608, 32.079652], [4.190413, 1.54783, 39.888033], [4.180706, 1.403331, 0.199672], [1.344373, 4.136725, 23.871927], [1.348687, 4.200947, 31.680308], [1.353001, 4.265169, 39.488689], [4.120046, 4.197192, 24.316906], [4.12436, 4.261414, 32.125287], [4.128674, 4.325636, 39.933668], [4.118967, 4.181136, 0.245307], [0.326944, 5.620856, 25.972201], [0.331258, 0.161078, 33.780582], [0.335572, 0.2253, 41.588963], [2.454178, 2.770175, 25.869826], [2.458492, 2.834397, 33.678207], [2.462806, 2.898619, 41.486588], [0.985155, 1.63353, 28.203579], [0.989469, 1.697752, 36.01196], [0.993783, 1.761974, 43.820341], [3.953968, 1.038135, 27.752325], [3.958282, 1.102358, 35.560706], [3.962596, 1.16658, 43.369087], [1.576504, 4.582197, 28.199254], [1.580818, 4.64642, 36.007635], [1.585132, 4.710642, 43.816016], [4.545317, 3.986802, 27.748], [4.549631, 4.051024, 35.556381], [4.553945, 4.115246, 43.364762], [5.199214, 5.459256, 22.170997], [5.203528, 5.523478, 29.979378], [5.207842, 5.5877, 37.787759], [5.212156, 5.651922, 45.59614], [3.076294, 2.850158, 30.081753], [3.080608, 2.91438, 37.890134], [3.084922, 2.978602, 45.698515], [5.525079, 5.540056, 24.071599], [5.529393, 5.604278, 31.87998], [5.533707, 5.6685, 39.688361], [2.763079, 2.778056, 24.071599], [2.767393, 2.842277, 31.87998], [2.771707, 2.9065, 39.688361], [2.762, 2.762, -0.0], [5.527236, 5.572166, 27.97579], [5.53155, 5.636388, 35.784171], [5.535864, 5.700611, 43.592552], [2.765236, 2.810166, 27.97579], [2.76955, 2.874388, 35.784171], [2.773864, 2.93861, 43.592552], [2.761591, 5.518994, 25.938827], [2.765905, 5.583216, 33.747208], [2.770219, 5.647438, 41.555589], [5.525635, 2.718258, 25.943817], [5.529949, 2.78248, 33.752198], [5.534263, 2.846702, 41.560579], [2.764567, 5.561118, 22.204371], [2.768881, 5.62534, 30.012752], [2.773195, 5.689562, 37.821133], [2.777509, 0.229784, 45.629514], [5.528836, 2.902074, 30.007762], [5.53315, 2.966296, 37.816143], [5.537464, 3.030518, 45.624524]]}, "structure_after_relaxing_A": {"symbols": ["O", "O", "O", "O", "O", "O", "O", "O", "O", "O", "O", "O", "O", "O", "O", "O", "O", "O", "O", "O", "O", "O", "O", "O", "O", "O", "O", "O", "O", "O", "O", "O", "O", "Ta", "Ta", "Ta", "Ta", "Ta", "Ta", "Ta", "Ta", "Ta", "Ta", "Ta", "K", "K", "K", "K", "K", "K", "K", "K", "K", "K", "K", "O", "O", "O", "O", "O", "O", "O", "O", "O", "O", "O", "O", "O", "O", "O", "O", "O", "O", "O", "O", "O", "O", "O", "O", "O", "O", "O", "O", "O", "O", "O", "O", "O", "O", "O", "O", "O", "O", "O", "Al", "Al", "Al", "Al", "Al", "Al", "Al", "Al", "Al", "Al", "Lu", "Lu", "Lu", "La", "La", "La", "La", "La", "La", "La", "La", "La", "La", "La", "La", "La"], "cell": [[5.524, 0.0, 0.0], [0.0, 5.524, 0.0], [0.01402, 0.208722, 47.496742]], "positions": [[1.445925, 1.568477, 47.314532], [1.378832, 1.383162, 8.042561], [1.386868, 1.377645, 16.084878], [4.140832, 1.378838, 8.044352], [4.147673, 1.390565, 16.103676], [1.387826, 4.307772, 47.333026], [1.383168, 4.145162, 8.042561], [1.3737, 4.138657, 16.091549], [4.145168, 4.140838, 8.044352], [4.136202, 4.150396, 16.099707], [0.06889, 5.525925, 2.026674], [5.52483, 5.524186, 10.05432], [5.541335, 5.535094, 18.111567], [2.714065, 2.752772, 2.003079], [2.76117, 2.762186, 10.05432], [2.737488, 2.768832, 18.115387], [1.377916, 1.378193, 4.045674], [1.378832, 1.383162, 12.06608], [1.250654, 1.520639, 20.167106], [4.149215, 1.373699, 4.003266], [4.140832, 1.378838, 12.064288], [3.956788, 1.210038, 20.158426], [1.381816, 4.148344, 4.041332], [1.383168, 4.145162, 12.06608], [1.561617, 4.33671, 20.23057], [4.152659, 4.145522, 3.999548], [4.145168, 4.140838, 12.064288], [4.280068, 4.014646, 20.079461], [5.514946, 5.522268, 6.041967], [5.52317, 5.523814, 14.076048], [2.772293, 2.762037, 6.042991], [2.76283, 2.761814, 14.076048], [2.836406, 2.795228, 22.096777], [-0.023043, 0.00025, 0.120614], [5.524, 5.524, 8.043456], [5.524451, 5.526333, 16.092728], [2.762, 2.762, 8.043456], [2.75965, 2.764177, 16.082853], [5.529067, 5.523815, 4.088942], [5.524, 5.524, 12.065184], [5.520642, 5.535437, 20.14839], [2.759622, 2.76108, 3.94122], [2.762, 2.762, 12.065184], [2.770158, 2.775589, 20.132143], [2.767254, 5.527276, 2.013128], [2.761977, 5.523997, 10.05432], [2.761854, 5.526748, 18.08321], [5.52644, 2.765518, 2.012747], [5.524023, 2.761997, 10.05432], [5.523451, 2.762431, 18.080487], [2.764206, 5.52374, 6.033976], [2.762023, 5.524003, 14.076048], [5.52448, 2.762041, 6.033933], [5.523977, 2.762003, 14.076048], [5.527633, 2.775954, 22.227065], [1.480312, 1.302848, 23.928343], [1.410426, 1.423142, 31.634674], [1.424594, 1.477387, 39.456392], [4.146008, 1.383382, 24.152869], [4.186099, 1.483608, 32.079652], [4.205677, 1.563794, 39.879943], [4.183536, 1.434853, 0.01621], [1.401836, 4.186374, 23.984205], [1.348687, 4.200947, 31.680308], [1.341843, 4.25698, 39.504966], [4.096124, 4.23089, 24.174268], [4.12436, 4.261414, 32.125287], [4.115781, 4.341637, 39.929548], [4.094093, 4.170621, 0.043161], [0.229417, 5.644532, 25.967402], [0.331258, 0.161078, 33.780582], [0.307639, 0.220924, 41.586307], [2.545137, 2.76496, 25.849211], [2.458492, 2.834397, 33.678207], [2.483413, 2.888682, 41.484092], [0.966802, 1.643386, 28.154212], [0.989469, 1.697752, 36.01196], [0.97491, 1.788799, 43.772885], [3.912173, 1.002931, 27.812254], [3.958282, 1.102358, 35.560706], [3.951345, 1.14839, 43.405477], [1.581182, 4.593227, 28.157718], [1.580818, 4.64642, 36.007635], [1.628274, 4.747068, 43.755185], [4.568134, 3.95619, 27.72672], [4.549631, 4.051024, 35.556381], [4.581392, 4.099089, 43.398062], [5.415758, 5.526239, 22.094959], [5.217559, 5.513513, 29.975544], [5.207842, 5.5877, 37.787759], [5.323017, 5.660461, 45.538784], [3.068846, 2.863085, 30.075397], [3.080608, 2.91438, 37.890134], [2.989969, 2.966926, 45.699041], [5.561796, 5.539421, 24.079158], [5.529393, 5.604278, 31.87998], [5.527963, 5.673595, 39.682392], [2.739935, 2.772926, 24.019227], [2.767393, 2.842277, 31.87998], [2.778371, 2.910032, 39.686652], [2.784735, 2.766093, 0.097148], [5.511221, 5.571345, 27.960916], [5.53155, 5.636388, 35.784171], [5.554667, 5.703281, 43.543245], [2.766882, 2.808028, 27.958638], [2.76955, 2.874388, 35.784171], [2.776777, 2.941106, 43.594731], [2.748874, 5.526017, 25.948969], [2.765905, 5.583216, 33.747208], [2.766457, 5.664379, 41.548798], [5.531601, 2.734363, 25.856804], [5.529949, 2.78248, 33.752198], [5.546114, 2.866518, 41.547539], [2.793856, 5.531644, 22.393556], [2.768923, 5.620392, 30.001578], [2.773195, 5.689562, 37.821133], [2.788554, 0.220378, 45.616598], [5.529, 2.899665, 29.983749], [5.53315, 2.966296, 37.816143], [5.522854, 3.004958, 45.614142]]}}, "run_times": ["r²SCAN relaxation of a strained layer in the DFT code, 4 runs (20 atoms): 23 to 61 s each on 16 vCPUs (AMD EPYC).", "r²SCAN bands and permittivity of a strained layer in the DFT code, 2 runs (20 atoms): 74 to 101 s each on 16 vCPUs (AMD EPYC, Intel Xeon).", "r²SCAN, HSE06, dielectric-dependent hybrid and spin–orbit levels of a strained layer in the DFT code, 2 runs (20 atoms): 175 to 190 s each on 16 vCPUs (AMD EPYC, Intel Xeon).", "r²SCAN relaxation of the superlattice (120 atoms): 192 s on 16 vCPUs (AMD EPYC)."]}